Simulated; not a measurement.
{"formula": "RbKZn2Sb2", "space_group": "P-3m1", "property": "lattice thermal conductivity", "of": {"temperature_K": 600}, "method": {"name": "the phonons' Boltzmann equation with three-phonon, four-phonon and isotope scattering, and wave-like tunnelling between branches, on forces from r²SCAN+rVV10", "program": "The DFT code, phono3py 4.13 and FourPhonon 1.3, with our own scripts for the force constants", "known_error": "In our tests near 300 K, some in PBEsol, crystals that were too anharmonic for this method or had imaginary modes came out at 0.3 to 4 times the measured value."}, "notes": ["Rb and K are ordered here on sites with like surroundings, over which a real sample may mix them at random. The conductivity is the ordered model's. Scattering by disorder is left out, so the disordered alloy's may be several times lower, above all where it mixes unlike masses.", "Wavevectors q are in the reciprocal axes of the conventional cell.", "The values leave out spin–orbit coupling.", "The remaining notes are on the crystal's structure and ground state.", "Without spin–orbit coupling, a narrow gap in r²SCAN+rVV10 of a compound of Sb, Te, Hg or Tl can be too wide as well as too narrow.", "With spin–orbit coupling a gap in r²SCAN+rVV10 is usually too narrow, so it needn't be nearer the real one than the gap without."], "caution": "Some of these results are doubtful; see the notes after them.", "values": {"conductivity_W_per_m_K": null}, "structure": {"cell": {"a": 4.519, "c": 10.738}, "sites": [["Rb", "1a", 0, 0, 0], ["K", "1b", 0, 0, 0.5], ["Zn", "2d", "1/3", "2/3", 0.2605], ["Sb", "2d", "1/3", "2/3", 0.7417]], "relaxed_in": "r²SCAN+rVV10", "starting_structure": "a calculated one from the Open Quantum Materials Database"}, "ground_state": {"method": "r²SCAN+rVV10", "program": "dft", "energy_above_hull_meV_per_atom": 0, "magnetic_order": "none"}, "notes_on_the_results": {"notes": ["The conductivity isn't settled, since in displacements as large as thermal motion's at 600 K the cubic forces are 30.7% of the harmonic ones, and we trust force constants of the lattice at rest only up to 30%. Its phonons' widths are on average 5.2% of their frequencies. The fitted force constants give no imaginary phonon.", "The solution itself came to 1.18 W/(m K), as a mean over directions. That and the figures below may be far off, and count as no values. In our tests, crystals that were too anharmonic mostly came out at 0.4 to 0.9 times their measured conductivities, but CuI at 4 times. The force constants were fitted to the forces in 124 randomly displaced supercells, with Born charges found by perturbation theory with r²SCAN.", "By direction, the solution came to 1.55 W/(m K) in the plane of a and b, and 0.43 along c.", "The heat capacity is 1.30 MJ/(m³ K). In displacements as large as classical thermal motion's, the cubic forces are 31% of the harmonic ones. The strongest bonds set that figure, which says little of a loosely held atom. Over all the modes, most of which carry little heat, the phonons' widths are on average 5.2% of their frequencies, and would be 2.9% without four-phonon scattering. Four-phonon collisions make 27% of the scattering of those that carry the heat.", "Half of the heat is carried by phonons below 44 cm⁻¹, and nine tenths below 113, in a spectrum that reaches 225 and whose widest gap runs from 148 to 175. Half is carried by free paths of over 9.2 nm, in modes that hold 1.8% of the heat capacity. Half is carried by phonons that are faster than 2.1 km/s, and half by those that live longer than 4.6 ps. These medians follow whichever modes still carry the heat, so more scattering can raise them. Those figures are of the mean over directions. In the worst one, half of the heat is carried by modes that hold 0.29% of the heat capacity, and the carriers' velocities have a median component that way of 1.5 km/s, and their lifetimes a median of 7.1 ps. In the best, those are 1.3%, 1.7 km/s and 4.3 ps.", "By frequency, in steps of 20 cm⁻¹ from zero, the shares of the heat are 12, 33, 23, 14, 4, 6 and 4%, with 4% above 140. By branch, counted from the lowest at each wavevector, the first 6 carry 8, 20, 28, 10, 9 and 4%, and the other 12 together 22%.", "These are the 8 modes with the largest shares of the heat on this mesh of 2,023 wavevectors, each with its number of equivalent wavevectors, its frequency, speed and lifetime, and their joint share: branch 3 at q = (1/17, 0, 0), ×6, 23 cm⁻¹, 4.4 km/s, 38 ps, 8.3%; branch 2 at q = (1/17, 0, 0), ×6, 13 cm⁻¹, 2.4 km/s, 74 ps, 4.9%; branch 3 at q = (1/17, 0, 1/7), ×6, 25 cm⁻¹, 4.1 km/s, 13 ps, 2.1%; branch 3 at q = (0, 1/17, 1/7), ×6, 24 cm⁻¹, 4.1 km/s, 13 ps, 2.0%; branch 3 at q = (0, 0, 1/7), ×2, 12 cm⁻¹, 2.8 km/s, 69 ps, 1.9%; branch 3 at q = (1/17, 1/17, 1/7), ×12, 39 cm⁻¹, 3.6 km/s, 9.1 ps, 1.8%; branch 3 at q = (1/17, 1/17, 0), ×6, 38 cm⁻¹, 3.9 km/s, 12 ps, 1.5%; branch 2 at q = (1/17, 1/17, 1/7), ×12, 23 cm⁻¹, 2.4 km/s, 14 ps, 1.2%. The modes nearest Γ also stand for the longer waves that the mesh misses, so their shares, and those of the lowest frequencies, depend on the mesh. The four-phonon rates are sampled at random, so the lifetime and share of a mode that is scattered mostly that way can be far off.", "It would be 47% higher without four-phonon scattering, 1% higher with one isotope of each element, and 2% lower by relaxation times, which treat every collision as resisting the flow. Tunnelling between modes gives 6% of it, or 0.07 W/(m K), which is left out of the shares of the heat above. Our own correction for the longest sound waves, which phono3py's mesh samples poorly, gives 10% of the conductivity. In grains of 100 nm, whose walls scatter every phonon, it is 0.95 W/(m K), or 81% as much. That includes 0.08 W/(m K) of tunnelling, which was calculated again with the walls' scattering added to the modes' widths. Of the heat in those grains, tunnelling aside, half is carried below 54 cm⁻¹ and nine tenths below 123, and the lowest three branches carry 47%. With tunnelling, the conductivity within such a grain is 1.26 W/(m K) along a, 1.26 along b and 0.33 along c. Tunnelling isn't calculated again for the mean values without four-phonon scattering and with one isotope of each element, but is held at 0.07 W/(m K).", "By the fitted force constants, the lowest optical mode at Γ is 41 cm⁻¹, moving the atoms mostly perpendicular to c, with 64% of its kinetic energy on Sb and 36% on Zn; and the lowest mode of the waves that double the cell, at A, is 26 cm⁻¹, moving the atoms mostly perpendicular to c, with 48% of its kinetic energy on Sb, 26% on Rb and 26% on Zn. Under 40 cm⁻¹ the fit can be off by tens of cm⁻¹, and can hide a weak instability. A mode can be low because its atoms are heavy, so these shares needn't show which atom is held most loosely.", "At 600 K its phonons are strongly damped. Heat then also shifts their frequencies, which is left out, and can change the value by a third or more.", "A separate calculation of its harmonic spectrum, by frozen waves, found no imaginary mode at its own wavevectors."]}, "run_times": {"this_property": ["Drawing of randomly displaced supercells: 1 s on 4 vCPUs (Intel Xeon).", "r²SCAN+rVV10 single point, 86 runs: from 5 s (18 atoms, 20 k-points) to 30 s (30 atoms, 30 k-points) on 16 vCPUs, summing to 13 min.", "r²SCAN+rVV10 single point, 42 runs: from 12 s (24 atoms, 8 k-points) to 42 s (18 atoms, 18 k-points) on 4 vCPUs, summing to 17 min.", "r²SCAN DFPT permittivity and Born charges with their ground state (6 atoms, 144 k-points, 288-point k-mesh for the density and further k-points of its own for the field's response): 21 s on 16 vCPUs (AMD EPYC).", "phono3py and FourPhonon, phonon Boltzmann transport with three-phonon scattering and randomly sampled four-phonon processes, after a fit of force constants to given forces (6 atoms, 2,023 three-phonon q-points): 2.6 min on 16 vCPUs (Intel Xeon).", "Together these used 5.5 vCPU-hours."]}}